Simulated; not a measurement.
{"formula": "RbVS3", "space_group": "Cmc2_1", "property": "effective masses", "method": {"name": "r²SCAN+rVV10 without spin–orbit coupling or phonons, as the bare bands' conductivity masses, averaged over each edge's carriers at 300 K", "program": "The DFT code and BoltzTraP2 26.3.1"}, "notes": ["A carrier's mass is the harmonic mean over directions.", "The distance to the next band is the least at one k-point, among the states within 0.1 eV of the edge.", "Values are capped at 50 mₑ. A heavier mass is only rough, and the interpolation's noise can make it far too light.", "Coordinates of k are in the reciprocal axes of the conventional cell."], "caution": "Some of these results are doubtful; see the notes after them.", "values": {"electron_mass_mₑ": 2.7, "electron_masses_by_direction_mₑ": {"along a": 1.1, "along c": 4.3, "along b": "over 50"}, "electron_density_of_states_mass_mₑ": 5.3, "effective_density_of_conduction_states_at_300_K_per_cm3": 3.1e+20, "conduction_bottom_at": "zone-boundary point k = (0, 1, 0)", "distance_to_the_next_conduction_band_eV": 0.0, "hole_mass_mₑ": 2.0, "hole_masses_by_direction_mₑ": {"along a": 1.4, "along b": 1.7, "along c": 4.7}, "hole_density_of_states_mass_mₑ": 2.8, "effective_density_of_valence_states_at_300_K_per_cm3": 1.2e+20, "valence_top_at": "Γ", "distance_to_the_next_valence_band_eV": 0.17}, "structure": {"cell": {"a": 6.931, "b": 12.344, "c": 5.811}, "sites": [["Rb", "4a", 0, 0.178, 0], ["V", "4a", 0, 0.4631, 0.3517], ["S", "4a", 0, 0.3079, 0.4945], ["S", "8b", 0.2285, 0.4491, 0.0397]], "relaxed_in": "r²SCAN+rVV10", "starting_structure": "a calculated one from the Open Quantum Materials Database"}, "ground_state": {"method": "r²SCAN+rVV10", "program": "dft", "energy_above_hull_meV_per_atom": 37, "magnetic_order": "none"}, "notes_on_the_results": {"notes": ["Electrons, whose edge lies at the zone-boundary point k = (0, 1, 0): 1.15 mₑ along a, 4.31 along c and 66 along b, with a harmonic mean of 2.68. Their density-of-states mass, with all bands and valleys, is 5.32 mₑ. At the edge's own wavevector, the next band lies 0.27 eV higher. Among the states within 0.1 eV of the edge, that vertical distance falls to zero.", "HSE06 puts the conduction bottom at Γ, so the electrons' masses may differ from these.", "The gap of these bands, 0.77 eV, is well under HSE06's with spin–orbit coupling, 1.43, so their edges may be other states than the real ones, or have other shapes.", "The remaining notes are on the crystal's structure and ground state.", "The crystal's relaxation moved far from the starting structure.", "At its size, the gap in r²SCAN+rVV10 is typically 20 to 40% too narrow, by our tests, and can be under half the real one."], "on_the_method": {"known_error": "These bands' gap is far from HSE06's, which our tests don't cover, and a light band's mass can then be off by a factor of two or more."}}, "run_times": {"this_property": ["r²SCAN+rVV10 single point with band energies, 5 runs (10 atoms, 96 k-points): from 14 s (bands at 183 k-points) to 35 s (bands at 320 k-points) on 16 vCPUs (Intel Xeon), summing to 1.7 min.", "r²SCAN+rVV10 single point with band energies (10 atoms, 96 k-points, bands at 2 k-points): 13 s on 4 vCPUs (Intel Xeon).", "BoltzTraP2, band interpolation and Boltzmann transport (10 atoms, 6 bands, 404 irreducible k-points): 5 s on 4 vCPUs (AMD EPYC).", "Together these used 29 vCPU-minutes."]}}